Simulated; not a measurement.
{"formula": "Li3NpBr8", "space_group": "C2/m", "property": "magnetic ground state among collinear orders", "method": {"name": "r²SCAN+rVV10", "program": "dft", "known_error": "On compounds of Ce, Yb and the actinides in our tests, it told rightly whether a magnet has a net moment or is an antiferromagnet in 29 of 41, and gave moments to 30 of 43 that have no magnetic order."}, "notes": ["The moments are spins alone, and a site's is that within a sphere whose radius is about 0.4 of its atom's shortest bond.", "A label such as Br2 counts that element's sites, in the structure's order.", "A partly filled 5f shell has several states in r²SCAN, and a calculation can end in one that is up to 0.1 eV per atom above the lowest, with another gap and another ranking of the magnetic orders.", "The moments on neptunium are the spins alone, without the orbital moment, which opposes the spin and is usually as large or larger. The real moments on neptunium, and their order, may be quite different, or they may vanish.", "The fillings of the 5f orbitals in these states weren't compared, so some of the difference between them may not be a coupling of the spins.", "r²SCAN puts the filled 5f levels of neptunium too high and the empty ones too low, so the real gap may be much wider than r²SCAN's, as it was by 1.5 to 2 eV in our tests of three dioxides."], "caution": "Some of these results are doubtful; see the notes after them.", "structure": {"cell": {"a": 13.651, "b": 7.89, "c": 7.684, "beta": 126.75}, "sites": [["Li", "2a", 0, 0, 0], ["Li", "4e", 0.25, 0.25, 0], ["Np", "2b", 0, 0.5, 0], ["Br", "4i", 0.233, 0, 0.1998], ["Br", "4i", 0.253, 0, 0.7424], ["Br", "8j", 0.0077, 0.2635, 0.2592]], "relaxed_in": "r²SCAN+rVV10", "starting_structure": "a calculated one from the Alexandria database"}, "values": {"magnetic_order": "ferrimagnetic", "kind_of_order_is_decided_in_this_method": true, "net_moment_μB_per_formula_unit": 0.0, "site_moments_μB": {"Np": [2.45, -2.45], "Br2": [0.07, -0.07], "Br3": [0.08, -0.08]}, "list_of_orders": [{"order": "the ground state's order (spins opposed in all of the Np–Np pairs at 7.65 Å and all at 7.70 Å)", "energy_meV_per_magnetic_atom": -41}, {"order": "spins opposed in half of the Np–Np pairs at 7.65 Å and all at 7.70 Å", "energy_meV_per_magnetic_atom": -38}, {"order": "spins opposed in half of the Np–Np pairs at 7.65 Å and none at 7.70 Å", "energy_meV_per_magnetic_atom": -33}, {"order": "spins opposed in none of the Np–Np pairs at 7.65 Å and all at 7.70 Å", "energy_meV_per_magnetic_atom": -32}, {"order": "parallel spins", "energy_meV_per_magnetic_atom": 0}]}, "ground_state": {"method": "r²SCAN+rVV10", "program": "dft", "energy_above_hull_meV_per_atom": 95}, "notes_on_the_results": {"notes": ["By their coarse meshes of k-points, the list's energies can be several meV off.", "The crystal's structure is within 0.1 Å of space group R-3m.", "Its opposed Np moments are equal, as in an antiferromagnet, and it counts as ferrimagnetic only because the cell that was calculated lacks the symmetry that relates their sites in the structure that is given. Spins are opposed in all of the Np–Np pairs at 7.64 Å and in all at 7.68 Å.", "This is the lowest state found from 11 collinear starts. The list's distances and energies, per Np, are from rougher runs with fewer k-points, on the structure relaxed from parallel spins. With the two compared states relaxed and with the full k-points, this state lies 27 meV per Np below parallel spins. The list leaves out further states, from +0.1 up.", "In its magnetic order, a distortion shifts atoms by up to 0.02 Å, which is averaged out in the structure that is given.", "Its bands and formation energy have no values with spin–orbit coupling, since the further runs for that didn't find the crystal's gap again, even without the coupling.", "The sizes of their spin moments in μB with the coupling, and in brackets without it, are: Np 2.26 (2.45)."]}}